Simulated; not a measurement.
{"formula": "La2YMg2", "space_group": "Cmmm", "property": "plasma frequency and Fermi velocity", "method": {"name": "r²SCAN", "program": "The DFT code and BoltzTraP2 26.3.1", "known_error": "In our tests on 28 metals, its plasma frequencies missed the measured ones by 13% in the median and were mostly too high, most of all in the magnets Fe and FeSn, at 1.7 and 2.6 times the measured."}, "notes": ["BoltzTraP2 interpolated the bands from 572 irreducible k-points. The sums over the Fermi surface are at 300 K, without spin–orbit coupling. The plasma frequency is Drude's, unscreened. All electrons are taken to have one mean free path λ, which isn't calculated. Correlations that make electrons heavier are left out."], "values": {"plasma_frequency_eV": 3.0, "rms_fermi_velocity_1e5_m_per_s": 3.48, "resistivity_times_mean_free_path_1e-16_ohm_m2": 21.4, "lowest_plasma_frequency_eV": 2.38, "highest_plasma_frequency_eV": 3.6, "resistivity_times_mean_free_path_along_best_axis_1e-16_ohm_m2": 15.2, "resistivity_times_mean_free_path_along_worst_axis_1e-16_ohm_m2": 30.7}, "structure": {"cell": {"a": 3.904, "b": 20.605, "c": 3.823}, "sites": [["La", "4i", 0, 0.1873, 0], ["Y", "2a", 0, 0, 0], ["Mg", "4j", 0, 0.414, 0.5]], "relaxed_in": "r²SCAN", "starting_structure": "a calculated one from the Alexandria database"}, "ground_state": {"method": "r²SCAN", "program": "dft", "energy_above_hull_meV_per_atom": 69, "magnetic_order": "none"}, "notes_on_the_results": {"notes": ["The plasma frequency is 3.60 eV along a, 2.88 along c and 2.38 along b, with a root mean square of 3.00. On their own k-mesh, these sums have 0.87 states per eV and atom at the Fermi level.", "The resistivity times λ is 15.2 × 10⁻¹⁶ Ω m² along a, 23.8 along c and 30.7 along b, with a harmonic mean of 21.4."]}, "run_times": {"this_property": ["r²SCAN single point with band energies, 2 runs (5 atoms, 280 k-points): 26 s (bands at 98 k-points) and 30 s (bands at 258 k-points) on 4 vCPUs (Intel Xeon).", "r²SCAN single point with band energies, 3 runs (5 atoms, 280 k-points): from 5 s (bands at 320 k-points) to 8 s (bands at 572 k-points) on 16 vCPUs, summing to 19 s.", "BoltzTraP2, band interpolation and Boltzmann transport, 3 runs (5 atoms, 5 bands): from 3 s (98 irreducible k-points) to 4 s (572 irreducible k-points) on 4 vCPUs (AMD EPYC), summing to 10 s.", "Together these used 9.5 vCPU-minutes."]}}